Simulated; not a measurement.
{"formula": "ScTaFeCo", "space_group": "F-43m", "property": "optical response and colour of a metal", "method": {"name": "r²SCAN", "program": "dft", "known_error": "In our tests on 21 metals, its reflectance near 633 nm missed the measured one by 4 percentage points in the median, but by 19 to 28 in copper, TiN and AuAl₂, and in an earlier test by 38 in VN."}, "notes": ["The spectrum is that of independent particles, without local fields or spin–orbit coupling. The free electrons' damping isn't calculated, but taken as 0.1 eV. The transitions between bands are smeared by 0.1 eV, and their lifetimes, which would smooth peaks and dips, are left out.", "A reflectance is a flat surface's at normal incidence, and the colour is that of its mirror reflection in daylight. They and ε are means over polarisations. The film is free-standing and has that mean ε, and the sunlight is AM1.5G. The sphere is far smaller than the wavelength, and a value for a range is a mean over photon energy.", "These are the figures of the magnetic order that is given, and can change much with that order. The plasma energy and colour can be far off if the moments are false.", "The lowest plasmon is taken as the first energy at which ε₁ rises through zero with an ε₂ under 2, or under 5 if that zero is sharp. The strongest peak of energy loss can lie far higher. Over 8 eV ε₁ often grazes zero, so the plasmon can be many eV wide, and another zero could have counted. Its energy hasn't been tested against measurement.", "The remaining notes are on the crystal's structure and ground state.", "r²SCAN puts the magnetic metals Cr, Fe and Co too low in energy beside many of their compounds, so one that has been made can seem unstable, most of all where that element is among its competing phases.", "r²SCAN can give a metal moments that are too large, or that the real one lacks, and can choose the wrong order."], "values": {"unscreened_plasma_energy_of_free_electrons_eV": 4.18, "lowest_plasmon_eV": 16.4, "interband_onset_eV": null, "reflectance_percent": {"450 nm": 53, "550 nm": 54, "633 nm": 54, "650 nm": 54}, "permittivity_at_633_nm": {"ε1": 11, "ε2": 26}, "interband_ε2": {"0.5 eV": 62, "0.75 eV": 22, "1 eV": 17, "1.25 eV": 14, "1.5 eV": 17, "2 eV": 26, "3 eV": 20, "5 eV": 12}, "colour_CIELAB": {"L*": 78, "a*": 0, "b*": 0, "C*": 0}, "sunlight_absorbed_by_an_opaque_piece_percent": 46, "daylight_through_a_10_nm_film_percent": 17, "absorption_of_a_small_sphere_in_water_um2_per_um3": {"400 to 700 nm": 10, "700 to 1350 nm": 5.3}, "mean_interband_ε2_from_800_to_2500_nm": 22}, "structure": {"cell": {"a": 6.165}, "sites": [["Sc", "4a", 0, 0, 0], ["Ta", "4b", 0.5, 0.5, 0.5], ["Fe", "4c", 0.25, 0.25, 0.25], ["Co", "4d", 0.75, 0.75, 0.75]], "relaxed_in": "r²SCAN", "starting_structure": "a calculated one from the Alexandria database"}, "ground_state": {"method": "r²SCAN", "program": "dft", "energy_above_hull_meV_per_atom": 110, "magnetic_order": "ferromagnetic"}, "notes_on_the_results": {"notes": ["The mean ε₁ first rises through zero at 1.08 eV, but with an ε₂ of 17 that is too damped to count as a plasmon. The lowest zero that is sharp, or has little loss, is the plasmon at 16.40 eV.", "Up to 8 eV, the mean ε₂ of the transitions between bands has a local peak of 26 at 2.0 eV. It is already over 1 at 0.3 eV, the lowest energy that is looked at, so no onset is given. A clear window, in which it stays under 1 just above the plasmon, is looked for only where the plasmon lies under 5 eV.", "Between 0.5 and 5 eV, a small sphere of it in water absorbs with its most prominent peak at 1.11 eV, where its cross-section for each volume is 6.6 μm² per μm³ and ε is 1.6 + 16i. By 5 eV that cross-section has risen further, to 44. The sphere's plasmon needs ε₁ near −3.5 and a small ε₂."]}, "run_times": {"this_property": ["r²SCAN single point with independent-particle optics (4 atoms, 16×16×16 k-mesh, 69 bands, k·p interpolation between the k-points, spin-polarised): 1.7 min on 4 vCPUs (Intel Xeon)."]}}